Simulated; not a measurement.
{"formula": "Sc2MgTiN", "space_group": "P4/mmm", "property": "optical response and colour of a metal", "method": {"name": "r²SCAN", "program": "dft", "known_error": "In our tests on 21 metals, its reflectance near 633 nm missed the measured one by 4 percentage points in the median, but by 19 to 28 in copper, TiN and AuAl₂, and in an earlier test by 38 in VN."}, "notes": ["The spectrum is that of independent particles, without local fields or spin–orbit coupling. The free electrons' damping isn't calculated, but taken as 0.1 eV. The transitions between bands are smeared by 0.1 eV, and their lifetimes, which would smooth peaks and dips, are left out.", "A reflectance is a flat surface's at normal incidence, and the colour is that of its mirror reflection in daylight. They and ε are means over polarisations. The film is free-standing and has that mean ε, and the sunlight is AM1.5G. The sphere is far smaller than the wavelength, and a value for a range is a mean over photon energy. The dip is the lowest clear local minimum from 390 to 750 nm, and its place is only rough.", "The lowest plasmon is taken as the first energy at which ε₁ rises through zero with an ε₂ under 2, or under 5 if that zero is sharp. The strongest peak of energy loss can lie far higher. Over 8 eV ε₁ often grazes zero, so the plasmon can be many eV wide, and another zero could have counted. Its energy hasn't been tested against measurement."], "values": {"unscreened_plasma_energy_of_free_electrons_eV": 3.01, "least_unscreened_plasma_energy_over_polarisations_eV": 2.91, "polarisation_of_plasmon_and_onset": "none, as they are those of the mean ε", "lowest_plasmon_eV": 13.45, "interband_onset_eV": null, "reflectance_percent": {"450 nm": 44, "550 nm": 50, "633 nm": 47, "650 nm": 47}, "permittivity_at_633_nm": {"ε1": 5.1, "ε2": 17}, "dip_in_reflectance": {"wavelength_nm": 480, "reflectance_percent": 40}, "interband_ε2": {"0.5 eV": 16, "0.75 eV": 22, "1 eV": 20, "1.25 eV": 20, "1.5 eV": 18, "2 eV": 17, "3 eV": 14, "5 eV": 7.6}, "colour_CIELAB": {"L*": 75, "a*": -4, "b*": 5, "C*": 6}, "sunlight_absorbed_by_an_opaque_piece_percent": 51, "daylight_through_a_10_nm_film_percent": 28, "width_of_hyperbolic_range_eV": 0.0, "absorption_of_a_small_sphere_in_water_um2_per_um3": {"400 to 700 nm": 17, "700 to 1350 nm": 6.2}, "mean_interband_ε2_from_800_to_2500_nm": 20}, "structure": {"cell": {"a": 4.489, "c": 4.215}, "sites": [["Sc", "2e", 0, 0.5, 0.5], ["Mg", "1a", 0, 0, 0], ["Ti", "1c", 0.5, 0.5, 0], ["N", "1d", 0.5, 0.5, 0.5]], "relaxed_in": "r²SCAN", "starting_structure": "a calculated one from the Alexandria database"}, "ground_state": {"method": "r²SCAN", "program": "dft", "energy_above_hull_meV_per_atom": 62, "magnetic_order": "none"}, "notes_on_the_results": {"notes": ["The free electrons' plasma energy is 3.01 eV (2.9 across c and 3.2 along c). The mean ε₁ first rises through zero at 0.52 eV, but with an ε₂ of 23 that is too damped to count as a plasmon. The lowest zero that is sharp, or has little loss, is the plasmon at 13.45 eV.", "Up to 8 eV, the mean ε₂ of the transitions between bands has local peaks of 22 at 0.8 eV, 15 at 2.9 eV and 7.7 at 5.8 eV. It is already over 1 at 0.3 eV, the lowest energy that is looked at, so no onset is given. A clear window, in which it stays under 1 just above the plasmon, is looked for only where the plasmon lies under 5 eV.", "At 633 nm, depending on the polarisation, it reflects 45% across c and 51% along c, a contrast of 6 points.", "Between 0.5 and 5 eV, a small sphere of it in water absorbs with its most prominent peak at 3.84 eV, where its cross-section for each volume is 55 μm² per μm³ and ε is −0.78 + 5.3i for the polarisation that absorbs most. The sphere's plasmon needs ε₁ near −3.5 and a small ε₂.", "From 3.26 eV to 3.91 eV, ε₁ is negative for one polarisation and positive for another, and that is the widest of several such stretches. But to count as hyperbolic it has to be larger in size than ε₂ in both, and no such range is 0.05 eV wide. Within that stretch it comes nearest at 3.40 eV, where ε is −2.3 + 7.8i across c and 1.8 + 7.0i along c."]}, "run_times": {"this_property": ["r²SCAN single point with independent-particle optics (5 atoms, 686 k-points, 67 bands, k·p interpolation between the k-points): 34 s on 4 vCPUs (AMD EPYC)."]}}